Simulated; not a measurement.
{"formula": "Ag3VO4", "space_group": "Pmn2_1", "property": "relaxed structure and formation energy", "method": {"name": "r²SCAN", "program": "dft", "known_error": "On oxides and halides in our tests, it missed measured formation enthalpies by 0.07 eV per atom and volumes by 1% on average. Its competing phases and elements may have used any of our builds. Put on one zero, their energies agreed within 0.13 meV per atom in nine of ten, but about one magnetic run in fifty ended in another state."}, "notes": ["The hull is built from a list of measured and predicted phases of these elements, in the same method. Most of those were relaxed by a learned potential and then loosely by DFT, which in a few left the potential's cell as it was.", "In our tests the cohesive energies of 22 transition metals missed by 0.4 eV per atom on average, and a compound carries its elements' errors in proportion.", "A label such as Ag1 counts that element's sites, in the structure's order.", "The formation energy is relative to fcc Ag, bcc V and O₂ molecules.", "r²SCAN puts Cu's and Ag's filled d levels too high, so such a compound's gap is typically 0.8 to 1.5 eV too narrow, and can close."], "caution": "Some of these results are doubtful; see the notes after them.", "values": {"formation_energy_eV_per_atom": -1.23, "energy_above_hull_meV_per_atom": 34, "cohesive_energy_eV_per_atom": 4.31, "band_gap_eV": 1.15, "gap_is_direct": true, "least_direct_gap_eV": 1.15, "density_g_per_cm3": 6.08, "volume_Å3_per_atom": 14.98, "magnetic_order": "none", "dimensions_of_bonding": 3, "is_polar": true, "nearest_neighbours_Å": {"V–O": 1.71, "Ag–O": 2.26}, "neighbours": {"Ag1": "4 O (2 at 2.26, 1 at 2.39 and 1 at 2.45 Å) and 2 Ag at 3.08 Å [AgO₄, with angles of 90, 107, 109 and 129°]", "Ag2": "4 O at 2.29 to 2.38 Å and 2 Ag at 2.98 and 3.08 Å [AgO₄, with angles of 97 to 125°]", "V": "4 O (1 at 1.71, 1 at 1.72 and 2 at 1.73 Å) [VO₄ tetrahedron]", "O1": "1 V at 1.72 Å and 3 Ag (2 at 2.29 and 1 at 2.39 Å)", "O2": "1 V at 1.71 Å and 3 Ag (2 at 2.38 and 1 at 2.45 Å)", "O3": "1 V at 1.73 Å and 3 Ag (1 at 2.26, 1 at 2.30 and 1 at 2.35 Å)"}, "shortest_distances_of_other_pairs_Å": {"Ag–V": 3.45}, "lowest_mixture_of_other_formulas": [{"formula": "AgVO3", "space_group": "Cm", "share_of_atoms": 0.625, "formation_energy_eV_per_atom": -1.854, "structure_is_from": "the Materials Project"}, {"formula": "Ag2O", "space_group": "Pn-3m", "share_of_atoms": 0.375, "formation_energy_eV_per_atom": -0.148, "structure_is_from": "the Materials Project"}], "energy_above_that_mixture_meV_per_atom": -16}, "measured": ["Measured on VAg3O4 (C2/c): volume 14.58 Å³/atom (100 K, diffraction).", "Measured on VAg3O4 (C2/c): volume 14.55 Å³/atom (153 K, diffraction)."], "structure": {"cell": {"a": 6.898, "b": 6.221, "c": 5.585}, "sites": [["Ag", "2a", 0, 0.1926, 0], ["Ag", "4b", 0.2163, 0.3015, 0.4676], ["V", "2a", 0, 0.8007, 0.468], ["O", "2a", 0, 0.0497, 0.6025], ["O", "2a", 0, 0.8276, 0.1629], ["O", "4b", 0.2044, 0.6613, 0.56]], "relaxed_in": "r²SCAN", "before_relaxation": {"source": "a calculated one from the Open Quantum Materials Database", "space_group": "Pmn2_1", "cell": {"a": 6.788, "b": 6.187, "c": 5.83}, "sites": [["Ag", "2a", 0, 0.1595, 0], ["Ag", "4b", 0.2266, 0.3076, 0.471], ["V", "2a", 0, 0.8039, 0.4867], ["O", "2a", 0, 0.0624, 0.6101], ["O", "2a", 0, 0.8164, 0.1882], ["O", "4b", 0.2105, 0.6648, 0.5822]]}}, "notes_on_the_results": {"notes": ["DFT reaches this structure both by itself and after a learned potential has taken the relaxation's first steps. No distortion of lower symmetry was looked for, except any that an order of spins or orbitals brings, so the crystal may be unstable against one.", "In a separate calculation of its elastic constants at 0 K, a strain lowered the structure's energy, so it came out mechanically unstable. These values are for it undistorted.", "Through its 4 O, each Ag shares corners with 8 Ag (Ag–O–Ag 81 to 111°) and 4 V. Through its 4 O, V shares corners with 12 Ag.", "The crystal lies 34 meV per atom above another structure of this formula, a measured one (COD 4001677) in space group C2/c. That structure has a formation energy of −1.264 eV per atom and 14.4 Å³ per atom, and is listed with 16 atoms in its primitive cell. On its own mesh of k-points, that structure's gap is 1.2 eV in r²SCAN.", "No lower state came from starting with parallel or opposed spins.", "The band gap is direct, at Γ."]}, "run_times": {"relaxation_and_ground_state": ["The learned potential PET-OMat, first guess at the structure, which DFT may not use (16 atoms): 12 s on 4 vCPUs (AMD EPYC).", "r²SCAN single point, 5 runs (16 atoms): from 14 s (36 k-points, light settings) to 44 s (160 k-points) on 4 vCPUs, summing to 2.4 min.", "r²SCAN relaxation, 2 runs (16 atoms, 8 steps): 20 s (48 k-points) and 56 s (36 k-points) on 4 vCPUs.", "r²SCAN single point with band energies (16 atoms, 48 k-points, bands at 72 k-points): 8 s on 16 vCPUs (AMD EPYC).", "r²SCAN single point with band energies (16 atoms, 48 k-points, bands at 5 k-points): 27 s on 4 vCPUs (Intel Xeon).", "Together these used 19 vCPU-minutes."]}}